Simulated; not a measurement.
{"material": "amorphous SiO₂/largely crystalline HfO₂ with an oxide layer of 75% Ti and 25% V", "family": "dipole layers between amorphous silica and largely crystalline hafnia", "design": {"dopant": "V", "codopant": "Ti", "share": 75}, "added_cations_1e14_per_cm2": {"Ti": 5.44, "V": 1.81}, "method": "Learned potentials made this structure. NEP89 quenched the two films, and PET-MAD relaxed them, and then, with every mass set to 25 u, melted the middle of the stack at 5000 K, held it at 3200 K for 4.5 ps, cooled it to 1400 K in 9 ps and then to 100 K, and relaxed it. r²SCAN at 500 eV (PAW, Γ point, dipole correction) then relaxed it for up to 12 steps, towards 0.12 eV/Å. Atoms tagged 0 stayed where the potentials put them, and those tagged 2 moved as one body. The undoped stacks' and crystalline oxides' values were calculated beforehand in the DFT code, with the same PAW files. A threshold shift is the vacuum step of a blank, which is the same stack with a layer of HfO₂, less this stack's.", "check_against_measurements": "This method missed its check: for six elements, differences between mean shifts were 0.32 V off, where 0.25 was allowed and predicting no change gives 0.44. That supports a large change's direction, and not its size. The other quantities are unchecked. Measured with Ti alone, in other stacks: about +0.25 V for 1 nm of its oxide (Maeng et al., Applied Physics Letters 96, 082905, 2010). No measured shift was compared for V.", "limits": "There is no silicon channel, gate metal or fixed charge, and the layer was put at the interface by hand. The potentials have no explicit long-range electrostatics. PET-MAD's energies favour large dipoles more than r²SCAN's do, so it probably exaggerates differences between layers. The slab's free faces can set its gap. The melt's height is fixed by an assumed volume for each oxide, which the added thickness mostly repeats.", "note": "This is one small glass. Its step scatters from glass to glass by 0.6 to 1.2 V, depending on the layer, so only the mean of many is a prediction. A state's shares are as the DFT code divides it among the atoms, and another division would give other shares.", "zero_of_the_shifts": "The blank only adds HfO₂ to HfO₂, which should shift nothing, yet its vacuum step lies 0.26 ± 0.05 V from that of the stack with no layer, for an unknown cause. So the zero of these shifts is unsure by about that much, and those from the blank were mostly more negative than the measured ones. This layer's mean shift is negative from the blank and positive from the stack with no layer, so the calculation doesn't show which way it moves a threshold.", "threshold_shift_of_all_cells_V": {"mean": -0.18, "standard_error": 0.066, "cells": 126, "mean_from_the_stack_with_no_layer": 0.095}, "r2SCAN": {"vacuum_step_hafnia_less_silica_eV": -1.752, "slab_gap_eV": 2.446, "highest_filled_state_shares": {"O": 0.95, "Si": 0.02, "Hf": 0.02, "Ti": 0.01, "V": 0.0}, "lowest_empty_state_shares": {"O": 0.26, "Si": 0.0, "Hf": 0.03, "Ti": 0.05, "V": 0.67}, "threshold_shift_V": 0.786, "largest_force_left_eV_per_angstrom": 0.081, "dopants": {"Ti": {"effective_coordination_number": 4.54, "oxygen_bond_angstrom": 1.881, "share_of_its_oxygens_on_Si": 0.23, "share_of_its_oxygens_on_Hf": 0.64}, "V": {"effective_coordination_number": 3.97, "oxygen_bond_angstrom": 1.737, "share_of_its_oxygens_on_Si": 0.11, "share_of_its_oxygens_on_Hf": 0.67}}, "Si_O_Si_bridges": 43, "oxygens_on_one_Si": 10, "O_O_bonds": 0}, "HSE06_on_that_structure": {"vacuum_step_hafnia_less_silica_eV": -1.889, "slab_gap_eV": 3.648}, "structure_from_the_learned_potentials": {"cell_angstrom": [10.5, 10.5, 29.0], "elements": "O Si Si Si O O O Si O O O O O O O Si O O Si Si O O Si O O Si O O Si O Si O Si O Si O O O Si O O O O O Si Si O O O Si O O O O Si O O Si O O O O O Si O Si O Si Si Si O O O O Hf O O O Hf Hf O Hf O Hf Hf O O Hf O O O O Hf O O O O Hf Hf O O O Hf O O Hf O O O O Hf O Hf Hf O O Hf Hf Hf O O O O O O O O O Hf O O Hf Hf Hf Hf O O O O Hf O O O O O O O O Ti O O O O O O Ti O O Ti Ti V Ti O O O O Ti V O", "tags": "0001010110010101001110110111000101111000000100001001010101111010110001011212121111122222121211121222222211212221121212112122121111212212112221111111111111111111111111111", "positions_angstrom": [[7.743, 0.365, 5.47], [9.655, 6.299, 8.089], [7.18, 1.645, 6.345], [6.665, 7.009, 12.262], [1.966, 5.513, 5.672], [2.437, 3.342, 9.567], [10.245, 7.582, 7.304], [2.444, 9.597, 10.199], [2.973, 0.63, 10.205], [6.762, 8.245, 5.275], [7.498, 1.3, 7.923], [0.986, 9.508, 10.95], [8.402, 5.485, 7.438], [6.82, 8.57, 11.91], [0.429, 5.288, 8.01], [10.234, 9.46, 11.989], [3.124, 0.401, 6.696], [3.268, 7.054, 7.434], [9.395, 6.529, 11.23], [1.512, 5.527, 12.497], [5.104, 6.662, 12.002], [9.973, 4.476, 5.718], [3.881, 7.024, 11.006], [4.344, 8.12, 15.815], [5.882, 6.712, 7.263], [8.11, 0.023, 15.385], [9.722, 7.912, 12.036], [7.166, 10.105, 9.986], [1.796, 0.036, 7.566], [5.55, 1.588, 6.146], [4.544, 6.226, 8.021], [0.022, 5.488, 11.78], [3.195, 3.532, 8.113], [9.452, 6.716, 9.623], [2.42, 2.542, 12.56], [9.196, 1.233, 15.149], [2.06, 4.016, 16.492], [1.057, 1.199, 8.461], [6.973, 10.341, 8.472], [4.412, 6.795, 5.136], [4.245, 4.676, 7.639], [9.366, 8.758, 5.284], [4.045, 2.17, 8.222], [2.474, 6.481, 11.583], [7.913, 9.271, 5.865], [8.308, 4.665, 6.041], [7.144, 5.593, 5.237], [2.264, 9.379, 8.612], [3.955, 2.054, 12.273], [2.872, 6.86, 5.856], [5.365, 10.351, 8.114], [4.45, 6.4, 9.611], [7.734, 9.245, 7.513], [3.576, 8.615, 10.804], [6.051, 6.814, 5.651], [1.341, 1.978, 11.435], [7.751, 3.126, 6.015], [7.306, 10.062, 11.584], [2.221, 2.2, 14.156], [2.003, 9.427, 15.165], [7.463, 9.59, 14.259], [1.903, 3.441, 7.101], [5.962, 2.688, 13.825], [0.908, 4.65, 6.578], [2.288, 4.125, 12.445], [5.2, 1.394, 13.092], [0.64, 10.018, 6.595], [0.274, 8.526, 6.104], [4.538, 0.976, 7.264], [1.886, 1.813, 9.867], [1.712, 7.989, 5.466], [8.901, 10.348, 11.736], [8.506, 2.337, 17.951], [2.157, 5.812, 22.043], [9.74, 2.276, 19.817], [10.13, 2.317, 21.836], [3.378, 0.584, 16.669], [2.158, 9.313, 22.046], [4.504, 2.337, 19.73], [4.56, 5.861, 19.77], [0.503, 2.449, 18.256], [9.845, 5.74, 19.661], [8.665, 4.001, 19.943], [3.624, 9.312, 23.443], [6.288, 0.569, 22.341], [7.403, 2.32, 22.044], [4.875, 5.818, 21.859], [6.288, 7.567, 22.341], [0.733, 0.617, 20.188], [4.918, 0.566, 23.816], [8.267, 9.257, 18.28], [7.734, 4.069, 23.86], [9.818, 9.399, 19.624], [4.493, 2.819, 15.989], [9.987, 3.931, 15.908], [7.4, 9.318, 22.046], [9.31, 9.36, 15.794], [3.623, 2.311, 23.443], [8.88, 2.317, 23.424], [10.173, 7.567, 23.791], [7.732, 0.57, 23.859], [10.129, 5.816, 21.836], [3.622, 5.812, 23.441], [4.875, 9.317, 21.86], [0.354, 9.856, 18.009], [1.892, 0.579, 18.357], [2.475, 7.561, 23.859], [8.864, 7.536, 19.978], [2.476, 4.062, 23.859], [4.919, 7.563, 23.816], [1.044, 0.562, 22.324], [0.998, 1.274, 16.242], [7.998, 7.73, 15.082], [1.044, 4.062, 22.321], [5.88, 0.556, 20.237], [2.475, 0.562, 23.864], [7.179, 4.04, 18.46], [8.88, 5.816, 23.423], [0.641, 5.675, 15.89], [5.938, 4.117, 20.179], [10.174, 4.064, 23.792], [5.818, 5.726, 18.159], [10.171, 0.567, 23.792], [4.919, 4.066, 23.817], [6.025, 7.471, 20.218], [4.876, 2.319, 21.86], [4.586, 0.288, 14.124], [0.652, 5.35, 18.117], [4.454, 9.321, 19.821], [3.44, 7.52, 20.093], [2.158, 2.311, 22.045], [7.276, 7.544, 18.616], [1.043, 7.563, 22.321], [8.879, 9.316, 23.424], [7.038, 0.453, 18.47], [7.402, 5.817, 22.044], [6.969, 6.713, 13.804], [0.751, 4.022, 20.215], [7.734, 7.566, 23.858], [6.288, 4.068, 22.342], [10.129, 9.317, 21.836], [3.349, 4.222, 19.745], [3.398, 0.574, 19.829], [7.031, 0.477, 16.456], [2.956, 2.42, 18.21], [1.393, 5.911, 14.065], [0.869, 7.546, 19.774], [3.48, 6.383, 17.902], [9.831, 2.374, 16.568], [8.612, 0.6, 19.9], [1.371, 7.403, 16.96], [5.937, 2.301, 18.371], [9.522, 6.608, 15.442], [6.332, 0.716, 12.164], [6.943, 3.866, 16.305], [2.639, 2.385, 15.935], [0.221, 9.992, 13.436], [2.856, 9.146, 18.332], [0.38, 10.21, 15.2], [4.955, 6.617, 16.526], [5.669, 3.71, 15.248], [3.74, 9.826, 15.436], [6.75, 7.384, 16.568], [8.355, 5.784, 18.247], [4.923, 5.326, 15.244], [7.823, 6.154, 11.477], [1.827, 3.925, 18.594], [2.138, 7.58, 18.438], [5.757, 9.269, 18.353]]}, "structure_after_r2SCAN": {"cell_angstrom": [10.5, 10.5, 29.0], "elements": "O Si Si Si O O O Si O O O O O O O Si O O Si Si O O Si O O Si O O Si O Si O Si O Si O O O Si O O O O O Si Si O O O Si O O O O Si O O Si O O O O O Si O Si O Si Si Si O O O O Hf O O O Hf Hf O Hf O Hf Hf O O Hf O O O O Hf O O O O Hf Hf O O O Hf O O Hf O O O O Hf O Hf Hf O O Hf Hf Hf O O O O O O O O O Hf O O Hf Hf Hf Hf O O O O Hf O O O O O O O O Ti O O O O O O Ti O O Ti Ti V Ti O O O O Ti V O", "tags": "0001010110010101001110110111000101111000000100001001010101111010110001011212121111122222121211121222222211212221121212112122121111212212112221111111111111111111111111111", "positions_angstrom": [[7.743, 0.365, 5.47], [9.655, 6.299, 8.089], [7.18, 1.645, 6.345], [6.752, 7.03, 12.274], [1.966, 5.513, 5.672], [2.44, 3.346, 9.564], [10.245, 7.582, 7.304], [2.495, 9.612, 10.187], [3.009, 0.647, 10.174], [6.762, 8.245, 5.275], [7.498, 1.3, 7.923], [1.053, 9.53, 10.963], [8.402, 5.485, 7.438], [6.925, 8.585, 11.922], [0.429, 5.288, 8.01], [10.3, 9.478, 11.99], [3.124, 0.401, 6.696], [3.268, 7.054, 7.434], [9.469, 6.544, 11.233], [1.595, 5.534, 12.492], [5.191, 6.709, 11.987], [9.973, 4.476, 5.718], [3.949, 7.059, 11.01], [4.43, 8.112, 15.841], [5.882, 6.712, 7.263], [8.201, 0.0, 15.399], [9.798, 7.929, 12.045], [7.192, 10.109, 9.983], [1.796, 0.036, 7.566], [5.55, 1.588, 6.146], [4.544, 6.226, 8.021], [0.114, 5.515, 11.766], [3.195, 3.532, 8.113], [9.482, 6.727, 9.626], [2.495, 2.556, 12.534], [9.256, 1.229, 15.167], [2.153, 3.964, 16.524], [1.057, 1.199, 8.461], [6.973, 10.341, 8.472], [4.412, 6.795, 5.136], [4.245, 4.676, 7.639], [9.366, 8.758, 5.284], [4.045, 2.17, 8.222], [2.558, 6.536, 11.641], [7.913, 9.271, 5.865], [8.308, 4.665, 6.041], [7.144, 5.593, 5.237], [2.264, 9.379, 8.612], [4.028, 2.06, 12.246], [2.872, 6.86, 5.856], [5.365, 10.351, 8.114], [4.462, 6.405, 9.612], [7.734, 9.245, 7.513], [3.642, 8.646, 10.789], [6.051, 6.814, 5.651], [1.393, 1.977, 11.441], [7.751, 3.126, 6.015], [7.378, 10.079, 11.572], [2.305, 2.224, 14.139], [2.085, 9.379, 15.141], [7.558, 9.571, 14.268], [1.903, 3.441, 7.101], [6.02, 2.702, 13.83], [0.908, 4.65, 6.578], [2.382, 4.138, 12.39], [5.268, 1.415, 13.079], [0.64, 10.018, 6.595], [0.274, 8.526, 6.104], [4.538, 0.976, 7.264], [1.901, 1.816, 9.857], [1.712, 7.989, 5.466], [8.974, 10.366, 11.704], [8.595, 2.312, 17.963], [2.176, 5.74, 22.064], [9.807, 2.215, 19.823], [10.149, 2.245, 21.857], [3.449, 0.535, 16.65], [2.176, 9.241, 22.067], [4.567, 2.278, 19.744], [4.613, 5.808, 19.782], [0.585, 2.375, 18.258], [9.903, 5.673, 19.678], [8.711, 3.934, 19.97], [3.642, 9.239, 23.464], [6.306, 0.496, 22.362], [7.422, 2.247, 22.065], [4.894, 5.745, 21.88], [6.306, 7.494, 22.363], [0.782, 0.552, 20.202], [4.937, 0.493, 23.837], [8.348, 9.182, 18.302], [7.752, 3.996, 23.881], [9.891, 9.328, 19.632], [4.577, 2.808, 16.018], [10.053, 3.906, 15.911], [7.419, 9.246, 22.068], [9.406, 9.349, 15.814], [3.642, 2.239, 23.464], [8.899, 2.244, 23.445], [10.191, 7.495, 23.812], [7.751, 0.497, 23.88], [10.147, 5.744, 21.857], [3.641, 5.739, 23.462], [4.894, 9.245, 21.881], [0.443, 9.786, 18.023], [1.969, 0.514, 18.376], [2.494, 7.489, 23.881], [8.916, 7.467, 20.016], [2.494, 3.99, 23.88], [4.937, 7.491, 23.838], [1.062, 0.49, 22.345], [1.077, 1.236, 16.228], [8.085, 7.713, 15.102], [1.062, 3.989, 22.342], [5.925, 0.485, 20.254], [2.494, 0.489, 23.885], [7.239, 3.983, 18.486], [8.899, 5.743, 23.445], [0.714, 5.626, 15.898], [5.972, 4.053, 20.194], [10.192, 3.991, 23.813], [5.895, 5.679, 18.178], [10.19, 0.494, 23.813], [4.937, 3.993, 23.839], [6.066, 7.401, 20.241], [4.895, 2.246, 21.882], [4.655, 0.311, 14.112], [0.71, 5.282, 18.133], [4.512, 9.253, 19.844], [3.472, 7.456, 20.115], [2.177, 2.238, 22.067], [7.348, 7.477, 18.652], [1.061, 7.49, 22.343], [8.898, 9.244, 23.445], [7.107, 0.374, 18.498], [7.421, 5.745, 22.066], [7.037, 6.726, 13.823], [0.804, 3.939, 20.228], [7.752, 7.494, 23.879], [6.306, 3.995, 22.363], [10.147, 9.244, 21.857], [3.397, 4.174, 19.75], [3.456, 0.509, 19.849], [7.129, 0.409, 16.493], [3.034, 2.353, 18.231], [1.46, 5.851, 14.075], [0.916, 7.495, 19.781], [3.571, 6.357, 17.914], [9.908, 2.345, 16.578], [8.673, 0.543, 19.9], [1.46, 7.328, 16.982], [6.011, 2.235, 18.401], [9.623, 6.606, 15.48], [6.415, 0.735, 12.171], [7.032, 3.82, 16.322], [2.73, 2.339, 15.922], [0.282, 10.023, 13.435], [2.942, 9.092, 18.338], [0.475, 10.187, 15.203], [5.047, 6.6, 16.55], [5.751, 3.698, 15.268], [3.82, 9.799, 15.403], [6.849, 7.343, 16.59], [8.426, 5.72, 18.272], [5.014, 5.313, 15.26], [7.909, 6.156, 11.515], [1.892, 3.858, 18.6], [2.213, 7.538, 18.459], [5.831, 9.19, 18.386]]}, "run_times": ["melt and quench of 2 cells with the learned potential PET-MAD, 64 runs (169 atoms): 1,965 to 6,290 s each on 4 vCPUs (AMD EPYC, Intel Xeon).", "r²SCAN relaxation, 128 runs (169 atoms): 113 to 1,026 s each on 16 vCPUs (AMD EPYC, Intel Xeon).", "HSE06 single point, 4 runs (169 atoms): 698 to 1,092 s each on 16 vCPUs (AMD EPYC, Intel Xeon)."]}